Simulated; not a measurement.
{"formula": "LuN", "space_group": "Fm-3m", "property": "relaxed structure and ground state", "method": {"name": "vdW-DF-cx", "program": "VASP 6.6.1", "in_general": "The crystal is relaxed with density functional theory in VASP, a plane-wave PAW code, using vdW-DF-cx, a nonlocal van der Waals functional, with spin. DFT starts from a learned potential's guess (PET-MAD or PET-OMat) where that lies near the starting structure, and from the starting structure too where the guess goes far. A few collinear magnetic orders are tried wherever a moment survives, and the relaxation keeps the starting symmetry unless such an order lowers it. All this is at 0 K, for perfectly ordered crystals, without zero-point energy, spin–orbit coupling or a Hubbard U. VASP gives the energies, forces and stresses, and our own optimiser moves the atoms and the cell, with the stress corrected for the finite cutoff."}, "structure": {"cell": {"a": 4.715}, "sites": [["Lu", "4a", 0, 0, 0], ["N", "4b", 0.5, 0.5, 0.5]], "relaxed_in": "vdW-DF-cx", "starting_structure": "a measured one from the Crystallography Open Database", "before_relaxation": {"space_group": "Fm-3m", "cell": {"a": 4.766}, "sites": [["Lu", "4a", 0, 0, 0], ["N", "4b", 0.5, 0.5, 0.5]]}}, "values": {"volume_Å3_per_atom": 13.1, "density_g_per_cm3": 11.97, "formation_energy_eV_per_atom": -2.002, "band_gap_eV": 0.0, "magnetic_order": "none"}, "measured": ["Measured at an unlisted temperature: a = 4.766 Å (Wyckoff, Crystal Structures, volume 1, 1963; COD 9008670). The relaxed volume is 3.2% smaller."], "notes_on_the_results": {"notes": ["Relaxed LuN: space group Fm-3m, 2 atoms in the primitive cell, 13.10 Å³ per atom, 11.97 g/cm³", "Neighbours: Lu has 6 N at 2.36 Å and 12 Lu at 3.33 Å [LuN₆ octahedron]. N has 6 Lu at 2.36 Å.", "Formation energy: −2.002 eV per atom, from hcp Lu (space group P6_3/mmc) and N₂ molecules.", "Magnetism: no moments. No lower state came from starting with parallel spins.", "Band gap (vdW-DF-cx): none, as the valence and conduction bands overlap, by at least 0.25 eV. The density of states at the Fermi level, averaged over about 0.1 eV, is 0.03 per eV per atom."]}, "run_times": {"this_calculation": ["VASP, vdW-DF-cx single point, 3 runs (2 atoms, light settings): from 14 s (6×6×6 k-mesh, spin-polarised) to 25 s (12×12×12 k-mesh) on 16 vCPUs, summing to 60 s.", "The learned potential PET-OMat, finite-difference Hessian to precondition DFT's relaxation, 2 runs (2 atoms): 8 s each on 4 vCPUs (Intel Xeon).", "VASP, vdW-DF-cx relaxation, 2 runs (2 atoms, 3 steps): 30 s (12×12×12 k-mesh) and 48 s (16×16×16 k-mesh) on 16 vCPUs.", "VASP, vdW-DF-cx single point with band energies (2 atoms, 12×12×12 k-mesh, bands at 534 k-points): 47 s on 16 vCPUs (Intel Xeon).", "Together these used 50 vCPU-minutes."]}}